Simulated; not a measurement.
{"material": "amorphous SiO₂/largely crystalline HfO₂ with an oxide layer of 50% Be and 50% In", "family": "dipole layers between amorphous silica and largely crystalline hafnia", "design": {"dopant": "Be", "codopant": "In", "share": 50}, "added_cations_1e14_per_cm2": {"Be": 3.63, "In": 3.63}, "method": "Learned potentials made this structure. NEP89 quenched the two films, and PET-MAD relaxed them, and then, with every mass set to 25 u, melted the middle of the stack at 5000 K, held it at 3200 K for 4.5 ps, cooled it to 1400 K in 9 ps and then to 100 K, and relaxed it. r²SCAN at 500 eV (PAW, Γ point, dipole correction) then relaxed it for up to 12 steps, towards 0.12 eV/Å. Atoms tagged 0 stayed where the potentials put them, and those tagged 2 moved as one body. The undoped stacks' and crystalline oxides' values were calculated beforehand in the DFT code, with the same PAW files. A threshold shift is the vacuum step of a blank, which is the same stack with a layer of HfO₂, less this stack's.", "check_against_measurements": "This method missed its check: for six elements, differences between mean shifts were 0.32 V off, where 0.25 was allowed and predicting no change gives 0.44. That supports a large change's direction, and not its size. The other quantities are unchecked. No measured shift was compared for Be. No measured shift was compared for In.", "limits": "There is no silicon channel, gate metal or fixed charge, and the layer was put at the interface by hand. The potentials have no explicit long-range electrostatics. PET-MAD's energies favour large dipoles more than r²SCAN's do, so it probably exaggerates differences between layers. The slab's free faces can set its gap. The melt's height is fixed by an assumed volume for each oxide, which the added thickness mostly repeats.", "note": "This is one small glass. Its step scatters from glass to glass by 0.6 to 1.2 V, depending on the layer, so only the mean of many is a prediction. A state's shares are as the DFT code divides it among the atoms, and another division would give other shares.", "zero_of_the_shifts": "The blank only adds HfO₂ to HfO₂, which should shift nothing, yet its vacuum step lies 0.26 ± 0.05 V from that of the stack with no layer, for an unknown cause. So the zero of these shifts is unsure by about that much, and those from the blank were mostly more negative than the measured ones. This layer's mean shift is negative from the blank and positive from the stack with no layer, so the calculation doesn't show which way it moves a threshold.", "threshold_shift_of_all_cells_V": {"mean": -0.078, "standard_error": 0.077, "cells": 125, "mean_from_the_stack_with_no_layer": 0.182}, "r2SCAN": {"vacuum_step_hafnia_less_silica_eV": -1.204, "slab_gap_eV": 2.818, "highest_filled_state_shares": {"O": 0.95, "Si": 0.0, "Hf": 0.03, "Be": 0.01, "In": 0.01}, "lowest_empty_state_shares": {"O": 0.48, "Si": 0.03, "Hf": 0.02, "Be": 0.01, "In": 0.46}, "threshold_shift_V": -0.414, "largest_force_left_eV_per_angstrom": 0.087, "dopants": {"Be": {"effective_coordination_number": 3.39, "oxygen_bond_angstrom": 1.6, "share_of_its_oxygens_on_Si": 0.5, "share_of_its_oxygens_on_Hf": 0.67}, "In": {"effective_coordination_number": 4.42, "oxygen_bond_angstrom": 2.11, "share_of_its_oxygens_on_Si": 0.54, "share_of_its_oxygens_on_Hf": 0.46}}, "Si_O_Si_bridges": 40, "oxygens_on_one_Si": 16, "O_O_bonds": 0}, "structure_from_the_learned_potentials": {"cell_angstrom": [10.5, 10.5, 28.0], "elements": "O O O O Si O Si O O O O O Si O O Si Si Si O Si Si O O O Si O Si O O Si O O O Si O O O O O Si Si O O Si O O O O O Si Si O O O O O O Si Si O Si O O O Si Si O O Si O O Si O O Hf Hf O O O O O O O O O Hf Hf O Hf O Hf Hf Hf Hf O O Hf O Hf O O O O O O O O Hf Hf O Hf Hf Hf O O O Hf O O O O O O Hf O Hf O O O O O O Hf Hf O O O Hf O O O O Hf Hf Be O In O Be O O Be O In O O O Be O In O In", "tags": "101100001101111010111001000011101101111100010001011101000000111001010010112112121122211212111222212212111212222211222221211211111212212111122212111111111111111111", "positions_angstrom": [[4.054, 8.62, 9.604], [8.443, 6.073, 7.687], [3.451, 3.792, 13.238], [5.282, 9.62, 11.729], [9.724, 2.888, 8.168], [2.887, 0.908, 7.872], [4.263, 3.494, 6.84], [10.034, 6.24, 5.677], [0.806, 8.811, 10.004], [0.186, 0.717, 11.024], [4.219, 4.968, 6.173], [10.112, 6.514, 10.077], [3.453, 1.8, 9.132], [5.049, 6.226, 10.192], [6.31, 4.907, 12.086], [7.697, 0.242, 5.698], [1.739, 0.86, 11.417], [8.454, 5.959, 6.053], [7.693, 9.782, 12.634], [0.242, 8.072, 13.742], [5.554, 5.672, 15.485], [3.634, 6.554, 8.035], [2.22, 6.694, 5.871], [8.301, 1.74, 11.862], [1.938, 1.7, 6.786], [7.77, 4.581, 5.463], [6.352, 8.117, 5.957], [4.83, 7.526, 5.813], [7.711, 5.47, 9.994], [4.178, 9.901, 10.583], [10.411, 3.32, 11.527], [3.028, 2.708, 6.084], [8.926, 8.768, 8.764], [9.081, 5.645, 9.141], [8.655, 2.882, 6.98], [9.198, 2.026, 9.421], [6.563, 6.737, 14.703], [0.671, 7.485, 12.289], [2.401, 2.023, 10.39], [9.888, 3.918, 15.436], [7.491, 9.409, 8.341], [9.236, 10.458, 5.254], [0.541, 7.594, 7.772], [9.619, 1.992, 11.004], [6.641, 9.567, 5.225], [3.904, 3.24, 8.432], [10.012, 4.357, 8.803], [6.941, 9.682, 9.861], [6.643, 8.289, 7.54], [3.777, 7.014, 9.571], [6.495, 5.998, 10.942], [4.559, 0.798, 9.797], [7.672, 0.173, 7.332], [10.4, 9.705, 13.812], [0.144, 10.117, 7.539], [0.609, 8.67, 5.37], [5.844, 3.1, 6.669], [0.024, 8.908, 8.62], [0.727, 7.261, 6.171], [7.322, 1.73, 5.145], [6.796, 9.103, 11.401], [1.762, 1.359, 12.973], [2.366, 6.705, 10.38], [1.306, 0.767, 5.614], [0.179, 10.134, 5.909], [0.879, 7.319, 10.691], [0.671, 2.4, 7.587], [6.952, 7.498, 11.472], [3.73, 6.478, 6.438], [7.495, 7.1, 5.411], [9.172, 2.475, 15.209], [7.357, 3.101, 6.052], [7.106, 2.966, 17.23], [0.138, 10.409, 16.828], [7.393, 7.193, 22.426], [8.929, 5.744, 17.521], [5.17, 7.992, 16.899], [8.541, 1.943, 22.854], [2.88, 10.083, 15.946], [8.867, 3.695, 21.041], [5.124, 1.805, 19.058], [10.274, 9.128, 19.137], [3.291, 5.44, 22.852], [0.893, 3.69, 20.849], [0.854, 8.943, 22.807], [0.868, 0.401, 18.696], [7.509, 1.55, 15.944], [8.542, 8.941, 22.855], [5.693, 3.794, 18.383], [6.142, 3.695, 20.842], [6.226, 8.701, 15.434], [3.61, 1.276, 17.15], [1.22, 6.9, 18.76], [7.393, 3.693, 22.428], [3.297, 8.947, 22.851], [6.101, 8.945, 22.796], [4.733, 8.945, 21.321], [10.308, 7.24, 17.39], [9.985, 8.944, 21.332], [3.296, 1.944, 22.85], [2.672, 7.925, 17.815], [3.612, 3.693, 21.034], [9.159, 7.681, 14.076], [6.619, 1.637, 13.915], [2.088, 5.206, 18.376], [3.617, 7.194, 21.041], [4.23, 3.289, 17.121], [4.732, 1.945, 21.321], [7.396, 0.192, 22.428], [0.852, 1.945, 22.809], [9.984, 1.944, 21.333], [2.146, 3.692, 22.431], [6.351, 0.042, 18.703], [8.854, 5.227, 15.399], [8.865, 7.196, 21.036], [6.096, 5.444, 22.798], [2.146, 7.193, 22.432], [6.143, 7.192, 20.84], [0.895, 7.196, 20.848], [4.874, 5.515, 19.252], [3.616, 0.196, 21.034], [2.839, 10.393, 18.519], [7.98, 9.906, 15.273], [2.151, 0.193, 22.433], [2.004, 2.138, 18.19], [6.078, 7.047, 18.606], [7.418, 8.761, 18.678], [10.197, 1.957, 19.252], [7.566, 5.722, 18.894], [0.848, 5.448, 22.8], [6.039, 5.518, 17.02], [8.539, 5.446, 22.851], [4.73, 5.443, 21.323], [3.192, 8.091, 15.729], [6.1, 1.946, 22.795], [4.89, 8.956, 19.203], [10.174, 5.429, 19.226], [0.868, 3.665, 18.734], [8.031, 7.477, 16.514], [8.869, 0.193, 21.042], [0.895, 0.192, 20.852], [6.144, 0.193, 20.842], [9.064, 9.104, 17.41], [9.98, 5.447, 21.327], [8.249, 6.688, 14.989], [1.44, 7.777, 14.775], [5.593, 3.338, 13.079], [3.921, 6.047, 15.434], [7.514, 0.929, 12.81], [5.571, 4.17, 14.92], [2.506, 2.053, 15.592], [8.744, 9.364, 13.925], [8.06, 0.473, 17.679], [1.251, 0.457, 14.948], [10.188, 4.046, 17.067], [0.775, 4.153, 14.616], [4.601, 8.712, 14.45], [3.507, 9.036, 18.492], [2.732, 10.093, 11.305], [3.231, 3.994, 15.35], [5.591, 0.346, 16.766], [1.483, 3.458, 12.753]]}, "structure_after_r2SCAN": {"cell_angstrom": [10.5, 10.5, 28.0], "elements": "O O O O Si O Si O O O O O Si O O Si Si Si O Si Si O O O Si O Si O O Si O O O Si O O O O O Si Si O O Si O O O O O Si Si O O O O O O Si Si O Si O O O Si Si O O Si O O Si O O Hf Hf O O O O O O O O O Hf Hf O Hf O Hf Hf Hf Hf O O Hf O Hf O O O O O O O O Hf Hf O Hf Hf Hf O O O Hf O O O O O O Hf O Hf O O O O O O Hf Hf O O O Hf O O O O Hf Hf Be O In O Be O O Be O In O O O Be O In O In", "tags": "101100001101111010111001000011101101111100010001011101000000111001010010112112121122211212111222212212111212222211222221211211111212212111122212111111111111111111", "positions_angstrom": [[3.999, 8.657, 9.563], [8.443, 6.073, 7.687], [3.446, 3.925, 13.056], [5.259, 9.61, 11.673], [9.724, 2.888, 8.168], [2.887, 0.908, 7.872], [4.263, 3.494, 6.84], [10.034, 6.24, 5.677], [0.834, 8.817, 9.984], [0.171, 0.727, 10.964], [4.219, 4.968, 6.173], [10.133, 6.519, 10.051], [3.448, 1.811, 9.117], [5.075, 6.296, 10.158], [6.319, 4.947, 12.024], [7.697, 0.242, 5.698], [1.716, 0.906, 11.362], [8.454, 5.959, 6.053], [7.634, 9.83, 12.603], [0.277, 8.194, 13.631], [5.582, 5.858, 15.205], [3.634, 6.554, 8.035], [2.22, 6.694, 5.871], [8.277, 1.738, 11.801], [1.938, 1.7, 6.786], [7.77, 4.581, 5.463], [6.352, 8.117, 5.957], [4.83, 7.526, 5.813], [7.726, 5.488, 9.975], [4.145, 9.921, 10.557], [10.362, 3.341, 11.451], [3.028, 2.708, 6.084], [8.925, 8.77, 8.776], [9.092, 5.648, 9.131], [8.655, 2.882, 6.98], [9.165, 2.011, 9.384], [6.581, 6.932, 14.434], [0.702, 7.488, 12.238], [2.377, 2.063, 10.34], [9.882, 4.129, 15.19], [7.491, 9.409, 8.341], [9.236, 10.458, 5.254], [0.541, 7.594, 7.772], [9.596, 1.996, 10.959], [6.641, 9.567, 5.225], [3.904, 3.24, 8.432], [10.012, 4.357, 8.803], [6.933, 9.732, 9.835], [6.643, 8.289, 7.54], [3.78, 7.042, 9.554], [6.514, 6.044, 10.902], [4.55, 0.824, 9.797], [7.672, 0.173, 7.332], [10.453, 9.827, 13.629], [0.144, 10.117, 7.539], [0.609, 8.67, 5.37], [5.844, 3.1, 6.669], [0.024, 8.908, 8.62], [0.727, 7.261, 6.171], [7.322, 1.73, 5.145], [6.778, 9.129, 11.356], [1.748, 1.485, 12.878], [2.384, 6.693, 10.36], [1.306, 0.767, 5.614], [0.179, 10.134, 5.909], [0.904, 7.321, 10.651], [0.671, 2.4, 7.587], [6.99, 7.537, 11.418], [3.73, 6.478, 6.438], [7.495, 7.1, 5.411], [9.177, 2.686, 14.958], [7.357, 3.101, 6.052], [7.167, 3.243, 17.02], [0.156, 10.654, 16.583], [7.407, 7.477, 22.143], [8.917, 5.951, 17.271], [5.189, 8.248, 16.621], [8.555, 2.227, 22.57], [2.958, 10.309, 15.7], [8.881, 3.979, 20.758], [5.148, 2.077, 18.799], [10.305, 9.379, 18.863], [3.304, 5.724, 22.568], [0.907, 3.974, 20.565], [0.868, 9.227, 22.523], [0.877, 0.674, 18.443], [7.525, 1.788, 15.779], [8.556, 9.225, 22.571], [5.732, 4.082, 18.144], [6.155, 3.979, 20.558], [6.277, 8.915, 15.163], [3.649, 1.542, 16.93], [1.212, 7.179, 18.461], [7.407, 3.977, 22.144], [3.31, 9.231, 22.567], [6.114, 9.229, 22.512], [4.746, 9.229, 21.037], [10.283, 7.486, 17.11], [9.998, 9.228, 21.048], [3.31, 2.228, 22.567], [2.697, 8.182, 17.567], [3.626, 3.977, 20.75], [9.185, 7.849, 13.947], [6.556, 1.714, 13.8], [2.054, 5.488, 17.98], [3.631, 7.478, 20.758], [4.249, 3.557, 16.9], [4.746, 2.229, 21.037], [7.41, 0.476, 22.144], [0.866, 2.229, 22.525], [9.998, 2.228, 21.05], [2.16, 3.976, 22.148], [6.382, 0.305, 18.456], [8.836, 5.419, 15.151], [8.879, 7.48, 20.752], [6.11, 5.728, 22.515], [2.16, 7.477, 22.148], [6.157, 7.476, 20.556], [0.909, 7.48, 20.564], [4.868, 5.807, 18.971], [3.63, 0.48, 20.751], [2.84, 10.648, 18.261], [8.097, 10.095, 15.14], [2.164, 0.477, 22.149], [2.038, 2.402, 17.982], [6.101, 7.306, 18.318], [7.438, 9.013, 18.404], [10.205, 2.241, 18.971], [7.552, 5.918, 18.646], [0.862, 5.732, 22.516], [6.047, 5.764, 16.753], [8.552, 5.73, 22.567], [4.744, 5.727, 21.039], [3.264, 8.321, 15.499], [6.114, 2.23, 22.511], [4.909, 9.228, 18.914], [10.185, 5.697, 18.948], [0.891, 3.931, 18.459], [7.986, 7.657, 16.302], [8.883, 0.477, 20.758], [0.908, 0.476, 20.568], [6.158, 0.477, 20.558], [9.064, 9.325, 17.137], [9.994, 5.731, 21.043], [8.224, 6.86, 14.771], [1.469, 7.927, 14.668], [5.532, 3.384, 12.958], [3.965, 6.27, 15.135], [7.449, 0.972, 12.743], [5.601, 4.331, 14.73], [2.513, 2.3, 15.409], [8.823, 9.504, 13.799], [8.106, 0.738, 17.484], [1.263, 0.655, 14.799], [10.183, 4.262, 16.812], [0.776, 4.374, 14.383], [4.654, 8.929, 14.194], [3.521, 9.304, 18.221], [2.714, 10.143, 11.293], [3.183, 4.264, 15.174], [5.645, 0.626, 16.534], [1.501, 3.576, 12.566]]}, "run_times": ["melt and quench of 2 cells with the learned potential PET-MAD, 64 runs (162 atoms): 2,107 to 5,176 s each on 4 vCPUs (AMD EPYC, Intel Xeon).", "r²SCAN relaxation, 128 runs (162 atoms): 114 to 849 s each on 16 vCPUs (AMD EPYC, Intel Xeon).", "HSE06 single point, 4 runs (162 atoms): 663 to 802 s each on 16 vCPUs (Intel Xeon)."]}